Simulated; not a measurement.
{"series": "Ions by the loss of Cl from MCl2(OMe2), in the gas", "what_changes": "the central atom, M", "about": "These values are gathered from the members' own records, and the series may have further members that aren't given here. A pair of members is compared in the methods that have both. The methods disagree on it if two put it in opposite orders, each by more than any stated margin, and it's otherwise too close to tell if one is within that margin. Signs are counted likewise. A percentage is null where the mean size is within the margin. Agreement between methods doesn't show that they're right.", "quantities": [{"quantity": "the threshold at 0 K of dissociative attachment, with the electron on what is lost, in eV", "methods_and_checks": ["A threshold is the least energy that an electron has to bring for the parts at rest, with no barrier or resonance calculated, and a negative one means that the step gives out energy. Single points in PySCF, in a triple-zeta basis with diffuse functions (quadruple zeta for CCSD(T)), on ωB97X-D3(BJ) structures, with a shared spin–orbit shift and, unless the value is vertical, zero-point energy. A member may never have been made. Each ion has the lowest form that any start reached. Other isomers weren't searched for, and may lie lower. Thresholds of attachment aren't checked against measurements."], "members": [{"member": "e⁻ + CoCl2(OMe2) → CoCl(OMe2) + Cl⁻", "note": "In the reference determinant of B2GP-PLYP-D3(BJ), CoCl(OMe2) is a mixture of spins (⟨S²⟩ is 2.25, against 2.00 for a pure triplet), which makes B2GP-PLYP-D3(BJ) less sure.", "ωB97M-V": 0.21, "PBE0-D3(BJ)": 0.35, "r²SCAN-D4": 0.21, "B2GP-PLYP-D3(BJ)": 0.16, "CCSD(T)": 0.29}, {"member": "e⁻ + NiCl2(OMe2) → NiCl(OMe2) + Cl⁻", "ωB97M-V": -0.23, "PBE0-D3(BJ)": -0.12, "r²SCAN-D4": 0.04, "B2GP-PLYP-D3(BJ)": -0.68, "CCSD(T)": -0.32}, {"member": "e⁻ + ZnCl2(OMe2) → ZnCl(OMe2) + Cl⁻", "ωB97M-V": 1.09, "PBE0-D3(BJ)": 1.05, "r²SCAN-D4": 1.03, "B2GP-PLYP-D3(BJ)": 1.09, "CCSD(T)": 1.19}, {"member": "e⁻ + SiCl2(OMe2) → SiCl(OMe2) + Cl⁻", "ωB97M-V": 0.95, "PBE0-D3(BJ)": 0.84, "r²SCAN-D4": 0.8, "B2GP-PLYP-D3(BJ)": 0.87, "CCSD(T)": 0.88}, {"member": "e⁻ + GeCl2(OMe2) → GeCl(OMe2) + Cl⁻", "ωB97M-V": 0.57, "PBE0-D3(BJ)": 0.59, "r²SCAN-D4": 0.58, "B2GP-PLYP-D3(BJ)": 0.6, "CCSD(T)": 0.59}, {"member": "e⁻ + SnCl2(OMe2) → SnCl(OMe2) + Cl⁻", "ωB97M-V": 0.54, "PBE0-D3(BJ)": 0.57, "r²SCAN-D4": 0.57, "B2GP-PLYP-D3(BJ)": 0.59, "CCSD(T)": 0.59}], "agreement": {"margin": 0.05, "all methods": {"on_each_member's_sign": {"agree": 5, "disagree": 0, "too_close_to_tell": 1}, "on_each_pair's_order": {"agree": 14, "disagree": 0, "too_close_to_tell": 1}}, "PBE0-D3(BJ) against ωB97M-V": {"on_each_member's_sign": {"agree": 6, "disagree": 0}, "on_each_pair's_order": {"agree": 14, "disagree": 0, "too_close_to_tell": 1}, "mean_difference": 0.025, "mean_absolute_difference_as_percent_of_the_mean_size": 12.5, "mean_absolute_difference_in_changes_between_members_as_percent_of_their_mean_size": 19.3}, "r²SCAN-D4 against ωB97M-V": {"on_each_member's_sign": {"agree": 5, "disagree": 0, "too_close_to_tell": 1}, "on_each_pair's_order": {"agree": 14, "disagree": 0, "too_close_to_tell": 1}, "mean_difference": 0.0167, "mean_absolute_difference_as_percent_of_the_mean_size": 14.5, "mean_absolute_difference_in_changes_between_members_as_percent_of_their_mean_size": 26.9}, "B2GP-PLYP-D3(BJ) against ωB97M-V": {"on_each_member's_sign": {"agree": 6, "disagree": 0}, "on_each_pair's_order": {"agree": 14, "disagree": 0, "too_close_to_tell": 1}, "mean_difference": -0.0833, "mean_absolute_difference_as_percent_of_the_mean_size": 18.4, "mean_absolute_difference_in_changes_between_members_as_percent_of_their_mean_size": 32.5}, "CCSD(T) against ωB97M-V": {"on_each_member's_sign": {"agree": 6, "disagree": 0}, "on_each_pair's_order": {"agree": 14, "disagree": 0, "too_close_to_tell": 1}, "mean_difference": 0.015, "mean_absolute_difference_as_percent_of_the_mean_size": 11.4, "mean_absolute_difference_in_changes_between_members_as_percent_of_their_mean_size": 16.2}}}, {"quantity": "the threshold at 0 K of dissociative ionisation, in eV", "methods_and_checks": ["A threshold is the least energy that an electron has to bring for the parts at rest, with no barrier or resonance calculated, and a negative one means that the step gives out energy. Single points in PySCF, in a triple-zeta basis with diffuse functions (quadruple zeta for CCSD(T)), on ωB97X-D3(BJ) structures, with a shared spin–orbit shift and, unless the value is vertical, zero-point energy. A member may never have been made. Each ion has the lowest form that any start reached. Other isomers weren't searched for, and may lie lower. The check that follows covers only the members that are marked as within it. On 16 measured thresholds of dissociative ionisation (of halomethanes, three hydrides and three carbonyls), ωB97M-V is off by a mean of 0.25 eV (2.1%), which passes the limit of 3% that was set beforehand, as do its trends."], "members": [{"member": "e⁻ + CoCl2(OMe2) → CoCl(OMe2)⁺ + Cl + 2 e⁻", "ωB97M-V": 10.99, "PBE0-D3(BJ)": 10.9, "r²SCAN-D4": 10.99, "B2GP-PLYP-D3(BJ)": 10.87, "CCSD(T)": 10.94}, {"member": "e⁻ + NiCl2(OMe2) → NiCl(OMe2)⁺ + Cl + 2 e⁻", "ωB97M-V": 11.0, "PBE0-D3(BJ)": 10.92, "r²SCAN-D4": 11.0, "B2GP-PLYP-D3(BJ)": 10.93, "CCSD(T)": 10.96}, {"member": "e⁻ + ZnCl2(OMe2) → ZnCl(OMe2)⁺ + Cl + 2 e⁻", "ωB97M-V": 10.93, "PBE0-D3(BJ)": 10.91, "r²SCAN-D4": 11.0, "B2GP-PLYP-D3(BJ)": 10.84, "CCSD(T)": 10.91}, {"member": "e⁻ + SiCl2(OMe2) → SiCl(OMe2)⁺ + Cl + 2 e⁻", "ωB97M-V": 10.24, "PBE0-D3(BJ)": 10.32, "r²SCAN-D4": 10.36, "B2GP-PLYP-D3(BJ)": 10.17, "CCSD(T)": 10.23}, {"member": "e⁻ + SnCl2(OMe2) → SnCl(OMe2)⁺ + Cl + 2 e⁻", "ωB97M-V": 10.17, "PBE0-D3(BJ)": 10.15, "r²SCAN-D4": 10.25, "B2GP-PLYP-D3(BJ)": 10.08, "CCSD(T)": 10.15}], "agreement": {"margin": 0.05, "all methods": {"on_each_member's_sign": {"agree": 5, "disagree": 0}, "on_each_pair's_order": {"agree": 7, "disagree": 0, "too_close_to_tell": 3}}, "PBE0-D3(BJ) against ωB97M-V": {"on_each_member's_sign": {"agree": 5, "disagree": 0}, "on_each_pair's_order": {"agree": 7, "disagree": 0, "too_close_to_tell": 3}, "mean_difference": -0.026, "mean_absolute_difference_as_percent_of_the_mean_size": 0.5, "mean_absolute_difference_in_changes_between_members_as_percent_of_their_mean_size": 16.6}, "r²SCAN-D4 against ωB97M-V": {"on_each_member's_sign": {"agree": 5, "disagree": 0}, "on_each_pair's_order": {"agree": 7, "disagree": 0, "too_close_to_tell": 3}, "mean_difference": 0.054, "mean_absolute_difference_as_percent_of_the_mean_size": 0.5, "mean_absolute_difference_in_changes_between_members_as_percent_of_their_mean_size": 13.3}, "B2GP-PLYP-D3(BJ) against ωB97M-V": {"on_each_member's_sign": {"agree": 5, "disagree": 0}, "on_each_pair's_order": {"agree": 8, "disagree": 0, "too_close_to_tell": 2}, "mean_difference": -0.088, "mean_absolute_difference_as_percent_of_the_mean_size": 0.8, "mean_absolute_difference_in_changes_between_members_as_percent_of_their_mean_size": 5.0}, "CCSD(T) against ωB97M-V": {"on_each_member's_sign": {"agree": 5, "disagree": 0}, "on_each_pair's_order": {"agree": 7, "disagree": 0, "too_close_to_tell": 3}, "mean_difference": -0.028, "mean_absolute_difference_as_percent_of_the_mean_size": 0.3, "mean_absolute_difference_in_changes_between_members_as_percent_of_their_mean_size": 4.1}}}, {"quantity": "the threshold at 0 K of dissociative attachment, with the electron on what remains, in eV", "methods_and_checks": ["A threshold is the least energy that an electron has to bring for the parts at rest, with no barrier or resonance calculated, and a negative one means that the step gives out energy. Single points in PySCF, in a triple-zeta basis with diffuse functions (quadruple zeta for CCSD(T)), on ωB97X-D3(BJ) structures, with a shared spin–orbit shift and, unless the value is vertical, zero-point energy. A member may never have been made. Each ion has the lowest form that any start reached. Other isomers weren't searched for, and may lie lower. Thresholds of attachment aren't checked against measurements."], "members": [{"member": "e⁻ + CoCl2(OMe2) → CoCl(OMe2)⁻ (as loosely held pieces) + Cl", "note": "CoCl(OMe2)⁻ has 1 stretched or broken Co–O bond (4.78 Å). Without the long bond, its pieces are CoCl (Hirshfeld charge -0.88) and C2H6O (Hirshfeld charge -0.12). So this value isn't comparable with an intact ion's.", "ωB97M-V": 3.44, "PBE0-D3(BJ)": 3.4, "r²SCAN-D4": 3.35, "B2GP-PLYP-D3(BJ)": 3.61, "CCSD(T)": 3.57}, {"member": "e⁻ + NiCl2(OMe2) → NiCl(OMe2)⁻ (as loosely held pieces) + Cl", "note": "NiCl(OMe2)⁻ has 1 stretched or broken Ni–O bond (4.70 Å). Without the long bond, its pieces are NiCl (Hirshfeld charge -0.87) and C2H6O (Hirshfeld charge -0.13). So this value isn't comparable with an intact ion's. The methods disagree on the spin of NiCl(OMe2)⁻: the singlet is lower in B2GP-PLYP-D3(BJ), by up to 0.50 eV. The relaxed NiCl(OMe2)⁻ is taken as the triplet in every method. In CCSD(T), NiCl(OMe2)⁻ slid away from the electronic state that it started in.", "ωB97M-V": 3.07, "PBE0-D3(BJ)": 3.07, "r²SCAN-D4": 3.24, "B2GP-PLYP-D3(BJ)": 3.38, "CCSD(T)": 3.25}, {"member": "e⁻ + ZnCl2(OMe2) → ZnCl(OMe2)⁻ (as loosely held pieces) + Cl", "note": "ZnCl(OMe2)⁻ has 1 stretched or broken Zn–O bond (4.72 Å). Without the long bond, its pieces are ZnCl (Hirshfeld charge -0.87) and C2H6O (Hirshfeld charge -0.13). So this value isn't comparable with an intact ion's.", "ωB97M-V": 2.72, "PBE0-D3(BJ)": 2.69, "r²SCAN-D4": 2.8, "B2GP-PLYP-D3(BJ)": 2.74, "CCSD(T)": 2.86}, {"member": "e⁻ + SiCl2(OMe2) → SiCl(OMe2)⁻ (as loosely held pieces) + Cl", "note": "SiCl(OMe2)⁻ has 1 stretched or broken Si–O bond (4.71 Å). Without the long bond, its pieces are SiCl (Hirshfeld charge -0.88) and C2H6O (Hirshfeld charge -0.12). So this value isn't comparable with an intact ion's. In ωB97M-V the form found of SiCl(OMe2)⁻ lies 0.32 eV above SiCl(OMe)⁻ and CH3, which were calculated separately, so it's at best metastable, and a loose complex of those would be lower.", "ωB97M-V": 3.86, "PBE0-D3(BJ)": 3.52, "r²SCAN-D4": 3.49, "B2GP-PLYP-D3(BJ)": 3.67, "CCSD(T)": 3.61}, {"member": "e⁻ + SnCl2(OMe2) → SnCl(OMe2)⁻ (as loosely held pieces) + Cl", "note": "SnCl(OMe2)⁻ has 1 stretched or broken Sn–O bond (4.95 Å). Without the long bond, its pieces are SnCl (Hirshfeld charge -0.88) and C2H6O (Hirshfeld charge -0.11). So this value isn't comparable with an intact ion's.", "ωB97M-V": 3.13, "PBE0-D3(BJ)": 2.99, "r²SCAN-D4": 3.03, "B2GP-PLYP-D3(BJ)": 3.15, "CCSD(T)": 3.07}], "agreement": {"margin": 0.05, "all methods": {"on_each_member's_sign": {"agree": 5, "disagree": 0}, "on_each_pair's_order": {"agree": 8, "disagree": 1, "too_close_to_tell": 1}}, "PBE0-D3(BJ) against ωB97M-V": {"on_each_member's_sign": {"agree": 5, "disagree": 0}, "on_each_pair's_order": {"agree": 9, "disagree": 1}, "mean_difference": -0.11, "mean_absolute_difference_as_percent_of_the_mean_size": 3.4, "mean_absolute_difference_in_changes_between_members_as_percent_of_their_mean_size": 29.8}, "r²SCAN-D4 against ωB97M-V": {"on_each_member's_sign": {"agree": 5, "disagree": 0}, "on_each_pair's_order": {"agree": 9, "disagree": 1}, "mean_difference": -0.062, "mean_absolute_difference_as_percent_of_the_mean_size": 5.0, "mean_absolute_difference_in_changes_between_members_as_percent_of_their_mean_size": 47.5}, "B2GP-PLYP-D3(BJ) against ωB97M-V": {"on_each_member's_sign": {"agree": 5, "disagree": 0}, "on_each_pair's_order": {"agree": 9, "disagree": 1}, "mean_difference": 0.066, "mean_absolute_difference_as_percent_of_the_mean_size": 4.4, "mean_absolute_difference_in_changes_between_members_as_percent_of_their_mean_size": 43.4}, "CCSD(T) against ωB97M-V": {"on_each_member's_sign": {"agree": 5, "disagree": 0}, "on_each_pair's_order": {"agree": 8, "disagree": 1, "too_close_to_tell": 1}, "mean_difference": 0.028, "mean_absolute_difference_as_percent_of_the_mean_size": 4.7, "mean_absolute_difference_in_changes_between_members_as_percent_of_their_mean_size": 40.0}}}]}